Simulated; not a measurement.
{"formula": "MnH2C6O4S", "space_group": "C2/c", "property": "lattice thermal conductivity", "of": {"temperature_K": 600}, "method": {"name": "the phonons' Boltzmann equation with three-phonon, four-phonon and isotope scattering but none by spins, and wave-like tunnelling between branches, on forces from r²SCAN+rVV10", "program": "The DFT code, phono3py 4.13 and FourPhonon 1.3, with our own scripts for the force constants", "known_error": "In our tests near 300 K, some in PBEsol, crystals that were too anharmonic for this method or had imaginary modes came out at 0.3 to 4 times the measured value."}, "notes": ["An element's sites are numbered in the order in which the structure lists them.", "Wavevectors q are in the reciprocal axes of the conventional cell. After ≡ comes the shortest equivalent one.", "The remaining notes are on the crystal's structure and ground state.", "Without a U, the gap in r²SCAN+rVV10 of a compound with moments on an open d shell can be several times too narrow.", "r²SCAN+rVV10 can choose the wrong magnetic order, or give one to a crystal that really has none."], "caution": "Some of these results are doubtful; see the notes after them.", "values": {"conductivity_W_per_m_K": null}, "structure": {"cell": {"a": 4.562, "b": 26.264, "c": 6.033, "beta": 110.16}, "sites": [["Mn", "4e", 0, 0.2228, 0.25], ["H", "8f", 0.2246, 0.4277, 0.9668], ["C", "8f", 0.071, 0.369, 0.1611], ["C", "8f", 0.1227, 0.4173, 0.0976], ["C", "8f", 0.1399, 0.3248, 0.0345], ["O", "8f", 0.0236, 0.2842, 0.4881], ["O", "8f", 0.1518, 0.1696, 0.0547], ["S", "4e", 0, 0.4624, 0.25]], "relaxed_in": "r²SCAN+rVV10", "starting_structure": "a measured one from the Crystallography Open Database"}, "ground_state": {"method": "r²SCAN+rVV10", "program": "dft", "energy_above_hull_meV_per_atom": 200, "magnetic_order": "antiferromagnetic"}, "notes_on_the_results": {"notes": ["The conductivity isn't settled, since the calculation gives its phonons a mean width of 10.3% of their frequencies, which is too wide for the method, whose limit is 8%. That width may be the method's error, since the crystal has stiff bonds, with phonons up to 3241 cm⁻¹, and where such bonds swing, as in a molecular ion, this method can overstate four-phonon scattering. Without four-phonon scattering, whose calculated rates are unsure once they are so high, the mean width would be 3.1%. The fitted force constants give no imaginary phonon.", "Much of the heat would pass by tunnelling between modes, which this method overestimates in a crystal of weakly bound layers, chains or molecules. The solution itself came to 1.03 W/(m K), as a mean over directions. That and the figures below may be far off, and count as no values. In our tests, crystals that were too anharmonic mostly came out at 0.4 to 0.9 times their measured conductivities, but CuI at 4 times. The force constants were fitted to the forces in 36 randomly displaced supercells, with Born charges found by perturbation theory with PBEsol+U, on the crystal as relaxed in that, with a U of 3.9 eV on Mn.", "By direction, the solution came to 1.23 W/(m K) along a, 0.70 along b and 1.57 along c, and its principal values are 0.58, 0.70 and 1.81. The lowest lies 27° from the normal to b and c. The lowest isn't settled, since much of it is tunnelling between modes, which this method overestimates across weakly bound layers or chains.", "The forces are those of the antiferromagnetic state that was calculated, at 0 K. Its spins then have less symmetry than the crystal, so the fit averages the force constants over their domains, and misses the harmonic forces by 0.4%. Heat that the spins carry is left out, and so is their scattering of phonons. That scattering would lower the lattice's part, above all where the spins are disordered. In our test at 300 K, MnF₂, MnO and MnTe, and NiO and Fe₂O₃ with a U, came out at 0.7 to 1.4 times their measured conductivities, but Cr₂O₃ at 3.4 times.", "The heat capacity is 2.54 MJ/(m³ K). In displacements as large as classical thermal motion's, the cubic forces are 17% of the harmonic ones. The strongest bonds set that figure, which says little of a loosely held atom. Over all the modes, most of which carry little heat, the phonons' widths are on average 10.3% of their frequencies, and would be 3.1% without four-phonon scattering. Four-phonon collisions make 47% of the scattering of those that carry the heat.", "Half of the heat is carried by phonons below 54 cm⁻¹, and nine tenths below 194, in a spectrum that reaches 3241 and whose widest gap runs from 1641 to 3239. Half is carried by free paths of over 3.8 nm, in modes that hold 0.96% of the heat capacity. Half is carried by phonons that are faster than 2.1 km/s, and half by those that live longer than 1.5 ps. These medians follow whichever modes still carry the heat, so more scattering can raise them.", "By frequency, in steps of 50 cm⁻¹ from zero, the shares of the heat are 47, 33, 8, 3, 4 and 1%, with 5% above 300. By branch, counted from the lowest at each wavevector, the first 6 carry 26, 18, 9, 4, 15 and 7%, and the other 78 together 20%.", "These are the 8 modes with the largest shares of the heat on this mesh of 210 wavevectors, each with its number of equivalent wavevectors, its frequency, speed and lifetime, and their joint share: branch 1 at q = (1/7, 1/3, 0), ×4, 23 cm⁻¹, 2.6 km/s, 6.7 ps, 4.7%; branch 1 at q = (0, 1/3, 0), ×2, 6 cm⁻¹, 1.4 km/s, 82 ps, 2.7%; branch 2 at q = (0, 1/3, 1/5), ×4, 31 cm⁻¹, 2.2 km/s, 5.1 ps, 2.7%; branch 1 at q = (1/7, 0, 0), ×2, 17 cm⁻¹, 2.3 km/s, 8.4 ps, 2.7%; branch 5 at q = (0, 1/3, 1/5), ×4, 58 cm⁻¹, 4.3 km/s, 1.2 ps, 2.5%; branch 5 at q = (0, 2/3, 1/5), ×4, 58 cm⁻¹, 4.2 km/s, 1.4 ps, 2.1%; branch 1 at q = (0, 0, 1/5), ×2, 25 cm⁻¹, 2.4 km/s, 5.3 ps, 2.0%; branch 2 at q = (0, 1/3, 0), ×2, 10 cm⁻¹, 2.2 km/s, 24 ps, 1.9%. The modes nearest Γ also stand for the longer waves that the mesh misses, so their shares, and those of the lowest frequencies, depend on the mesh. The four-phonon rates are sampled at random, so the lifetime and share of a mode that is scattered mostly that way can be far off.", "It would be 63% higher without four-phonon scattering, the same with one isotope of each element, and the same by relaxation times, which treat every collision as resisting the flow. Tunnelling between modes gives 59% of it, or 0.61 W/(m K), which is left out of the shares of the heat above. Our own correction for the longest sound waves, which phono3py's mesh samples poorly, gives 5% of the conductivity. In grains of 100 nm, whose walls scatter every phonon, it is 1.00 W/(m K), or 97% as much. That includes 0.61 W/(m K) of tunnelling, which was calculated again with the walls' scattering added to the modes' widths. Of the heat in those grains, tunnelling aside, half is carried below 58 cm⁻¹ and nine tenths below 204, and the lowest three branches carry 51%. Tunnelling isn't calculated again for the mean values without four-phonon scattering and with one isotope of each element, but is held at 0.61 W/(m K).", "By the fitted force constants, the lowest optical mode at Γ is 36 cm⁻¹, with 58% of its kinetic energy on S, 15% on C (12% on C2), 14% on O and 12% on Mn; and the lowest mode of the waves that double the cell, at the zone-boundary point q = (1, 0, 0) ≡ (0, 1, 0), is 14 cm⁻¹, with 35% of its kinetic energy on O (18% on O1 and 18% on O2), 30% on Mn and 29% on C (12% on C3 and 10% on C1). Under 40 cm⁻¹ the fit can be off by tens of cm⁻¹, and can hide a weak instability. A mode can be low because its atoms are heavy, so these shares needn't show which atom is held most loosely.", "At 600 K its phonons are strongly damped. Heat then also shifts their frequencies, which is left out, and can change the value by a third or more. The widths and the four-phonon share may be too high, and the conductivity too low, since the crystal has stiff bonds, with phonons up to 3241 cm⁻¹, and where such bonds swing, as in a molecular ion, this method can overstate four-phonon scattering. Hydrogen's zero-point motion is large, and its effect on the force constants is left out. In our test, r²SCAN gave LiH 1.5 times its measured conductivity, and NaH 3 times a pressed pellet's.", "In its harmonic spectrum, by frozen waves, a mode at Γ or on the zone's boundary is too soft, beside the calculation's noise, to be sure of its frequency or that it's real."]}, "run_times": {"this_property": ["Drawing of randomly displaced supercells: 4 s on 4 vCPUs (AMD EPYC).", "r²SCAN+rVV10 single point, 40 runs (spin-polarised): from 11 s (224 atoms, 1 k-point) to 70 s (168 atoms, 4 k-points) on 16 vCPUs, summing to 22 min.", "PBEsol+U single point (56 atoms, 18 k-points, spin-polarised): 18 s on 16 vCPUs (AMD EPYC).", "PBEsol+U relaxation, 2 runs (56 atoms, spin-polarised): 42 s (18 k-points, 11 steps) and 51 s (72 k-points, 2 steps) on 16 vCPUs (AMD EPYC).", "PBEsol+U single point with band energies, 3 runs (56 atoms, 72 k-points, spin-polarised): from 48 s (bands at 15 k-points) to 83 s (bands at 46 k-points) on 16 vCPUs (AMD EPYC), summing to 3.4 min.", "PBEsol+U DFPT permittivity and Born charges with their ground state (56 atoms, 18 k-points, further k-points of its own for the field's response, spin-polarised): 74 s on 16 vCPUs (AMD EPYC).", "phono3py and FourPhonon, phonon Boltzmann transport with three-phonon scattering and randomly sampled four-phonon processes, after a fit of force constants to given forces (28 atoms, 210 three-phonon q-points): 12 min on 16 vCPUs (AMD EPYC).", "Together these used 11 vCPU-hours."]}}